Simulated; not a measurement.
{"formula": "Sr3W2N6", "space_group": "I4/mmm", "property": "electric field gradients and quadrupole couplings", "method": {"name": "r²SCAN", "program": "dft", "known_error": "In our tests on 74 crystals, 83 quadrupole couplings of various elements lay typically 10% from the measured ones, and within 25% four times in five, though small ones can be far off."}, "notes": ["The gradients are for atoms at rest. Vzz is the tensor's principal value of largest size. A coupling is the size of eQVzz/h, for the isotope's tabulated quadrupole moment Q (Stone, IAEA, INDC(NDS)-0833, 2021). A site's number counts its element's sites in the structure's order.", "Spin–orbit coupling is left out, which can move the gradients at and beside W. In our tests it moved some heavy elements' by next to nothing, and Bi's in Bi₂Se₃ by over half.", "We haven't compared a gradient at W with measurement, so the known error doesn't cover it."], "caution": "Some of these results are doubtful; see the notes after them.", "structure": {"cell": {"a": 3.948, "c": 20.959}, "sites": [["Sr", "2a", 0, 0, 0], ["Sr", "4e", 0, 0, 0.1828], ["W", "4e", 0, 0, 0.3955], ["N", "4e", 0, 0, 0.3091], ["N", "8g", 0, 0.5, 0.0861]], "relaxed_in": "r²SCAN", "starting_structure": "a guess, made by putting other elements into another crystal's structure, and relaxing or resizing it with learned potentials"}, "values": {"sites": {"Sr1": {"Vzz_1e21_V_per_m2": -5.13, "asymmetry": 0.0, "isotope": "87Sr", "quadrupole_coupling_size_MHz": 37.8, "highest_NQR_line_MHz": 6.3}, "Sr2": {"Vzz_1e21_V_per_m2": -3.06, "asymmetry": 0.01, "isotope": "87Sr", "quadrupole_coupling_size_MHz": 22.5, "highest_NQR_line_MHz": 3.76}, "W": {"Vzz_1e21_V_per_m2": 47.1, "asymmetry": 0.0}, "N1": {"Vzz_1e21_V_per_m2": -1.46, "asymmetry": 0.0, "Vzz_axis": "along c (towards a neighbouring W)", "isotope": "14N", "quadrupole_coupling_size_MHz": 0.72, "highest_NQR_line_MHz": 0.54}, "N2": {"Vzz_1e21_V_per_m2": -1.25, "asymmetry": 0.29, "Vzz_axis": "at right angles to c", "isotope": "14N", "quadrupole_coupling_size_MHz": 0.616, "highest_NQR_line_MHz": 0.508}}}, "ground_state": {"method": "r²SCAN", "program": "dft", "energy_above_hull_meV_per_atom": 0, "magnetic_order": "none"}, "notes_on_the_results": {"notes": ["By Löwdin's projections, N1's p orbital along the axis of Vzz holds 1.34 electrons, and the two across it 1.36 each on average; N2's p orbital along the axis of Vzz holds 1.41 electrons, and the two across it 1.39 each on average. These counts move charge from anions to cations, so they compare only between sites with like neighbours, and to about 0.03 electron. In our tests an imbalance of under 0.2 electron followed the gradient poorly.", "At Sr1, Sr2 and W, a coarser mesh of k-points may change the gradient by up to a quarter, or by 0.04 × 10²¹ V/m² where it is small.", "The remaining notes are on the crystal's structure and ground state.", "The crystal's relaxation began in space group Fmm2 with 11 atoms in the primitive cell, and ended within 0.03 Å of the higher symmetry of space group I4/mmm."]}, "run_times": {"this_property": ["r²SCAN single point with electric field gradients (11 atoms, 1,152 k-points): 17 s on 16 vCPUs (AMD EPYC).", "r²SCAN single point with electric field gradients (11 atoms, 585 k-points): 29 s on 4 vCPUs (AMD EPYC).", "r²SCAN single point (11 atoms, 585 k-points): 45 s on 4 vCPUs (AMD EPYC).", "Together these used 9.5 vCPU-minutes."]}}